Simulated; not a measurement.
{"formula": "SrO3", "space_group": "Aea2", "property": "point defect", "of": {"defect": "F on O's site", "site": ["O", "8b", 0.1199, 0.1432, 0.6168]}, "method": {"name": "HSE06 supercell at one k-point, with the atoms held where r²SCAN left them after a search in PBEsol, and corrected for its size", "program": "VASP 6.6.1, with our DFT code for the band gap and the permittivities, and pydefect 0.10.1 for the correction", "known_error": "Twenty donors' levels were 0.13 eV from measured ones on average, but the eight deeper than 0.1 eV were 0.3 off and the worst 1.2; it binds localised holes less deeply than our study in r²SCAN, by up to 2 eV in the widest gaps."}, "notes": ["Only the nearest neighbours are listed, so longer bonds may be left out.", "The remaining notes are on the crystal's structure and ground state.", "The gap in r²SCAN is typically 20 to 30% too narrow, by our tests."], "caution": "Some of these results are doubtful; see the notes after them.", "structure": {"cell": {"a": 5.862, "b": 6.533, "c": 5.952}, "sites": [["Sr", "4a", 0, 0, 0], ["O", "4a", 0, 0, 0.4729], ["O", "8b", 0.1199, 0.1432, 0.6168]], "relaxed_in": "r²SCAN", "starting_structure": "a calculated one, made by putting other elements into a structure from the Materials Project or the Crystallography Open Database and relaxing it with the learned potential PET-OMat"}, "values": {"host_band_gap_eV": 4.48, "stable_charges": [0, -1], "further_charges_may_be_stable": true, "transition_levels": [{"charges": "0/-1", "above_valence_band_eV": 1.16, "below_conduction_band_eV": 3.32}]}, "ground_state": {"method": "r²SCAN", "program": "our DFT code", "energy_above_hull_meV_per_atom": 71, "magnetic_order": "none"}, "notes_on_the_results": {"notes": ["Charges from +1 to −1 were calculated, in a supercell of 64 atoms whose images lie 10.6 Å apart. There, at one mean-value k-point, away from Γ, VASP relaxed ten defect structures with PBEsol, and then, with r²SCAN, the best at each charge that the defect held. A relaxation stops, often at its first step in the second functional, once it is predicted to gain under 4 meV more in the first or 8 meV in the second, and that gain is counted. One that runs out of steps may have up to 50 meV left. The size correction (after Kumagai and Oba) uses a static permittivity of 6.2 to 13.3 by axis. Of two sites it is on the one that is lowest at a charge of +1, by 2.15 eV in PBEsol. Its other charges were started only there, and on another site its levels may differ.", "VASP then ran HSE06 on two of the defect's structures and on the perfect cell, with the atoms held. Those are the states that were stable in r²SCAN or might become so, and the hybrid hasn't tested any other charge. The valence-band top is the perfect cell's highest level, moved by r²SCAN's step from its k-point to the true top, and the gap of 4.5 eV is HSE06's by our DFT code.", "As the Fermi level rises through the gap, the defect's charge goes from 0 to −1. (0/−1) lies 1.16 eV above the valence-band top and 3.32 eV below the conduction-band bottom. No positive state was found to be stable in the gap (but no starting structure put a second hole into the first one's distortion).", "Counting from the valence-band top, the study from r²SCAN's energies, in the same gap, has (0/−1) at 1.72 eV. That study's energy at a charge of 0 isn't plain r²SCAN's, whose self-interaction tends to spread a carrier. The trapped hole's energy is taken from its orbital, as calculated in the same structure without that carrier.", "At a charge of 0, with one unpaired electron and 95% of the atoms' spin on two O, it has 3 Sr at 2.43 to 2.46 Å and 6 O at 2.67 to 2.96 Å, where O had 1 O at 1.45 Å and 3 Sr at 2.51 to 2.56 Å, and lies 0.8 Å off the site. At a charge of −1, it has 4 Sr at 2.43 to 2.69 Å and 6 O at 2.76 to 2.93 Å, where O had 1 O at 1.45 Å and 3 Sr at 2.51 to 2.56 Å, and lies 1.0 Å off the site.", "At a charge of 0, HSE06 leaves a force of 1.2 eV/Å, net of any in the perfect cell, on an atom, so that state might gain up to some tenths of an eV by relaxing. With self-interaction taken out, the study in r²SCAN traps a hole 1.72 eV from the valence-band top, at a charge of 0. Methods can differ by half an eV or more on such a carrier, even on one structure.", "HSE06 often makes so wide a gap too narrow, by a few tenths of an eV or, in the widest, by over 2 eV, so levels may lie further from one edge or both than is given, and one just inside the true gap may be missed."]}, "run_times": {"this_property": ["Our DFT code, r²SCAN single point (8 atoms, 96 k-points): 3 s on 4 vCPUs (AMD EPYC 9R45).", "Our DFT code, HSE06 single point (8 atoms, 108 k-points): 20 s on 16 vCPUs (AMD EPYC).", "Our DFT code, r²SCAN single point with band energies (8 atoms, 245 k-points, bands at 4 k-points): 8 s on 4 vCPUs (Intel Xeon 6975P-C).", "Our DFT code, r²SCAN DFPT Γ-point phonons, permittivity and Born charges with their ground state (8 atoms, 128 k-points, further k-points of its own for the field's response): 54 s on 4 vCPUs (Intel Xeon 6975P-C).", "pydefect, finite-size charge corrections, 22 runs: 2 to 4 s each on 4 vCPUs (AMD EPYC), summing to 55 s.", "Its runs, timed or not, include those on the perfect crystal, and the semilocal search for the defect's structures."]}}